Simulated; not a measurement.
{"formula": "Na2SrSnS4", "space_group": "R3c", "property": "electric field gradients and quadrupole couplings", "method": {"name": "r²SCAN", "program": "dft", "known_error": "In our tests on 74 crystals, 83 quadrupole couplings of various elements lay typically 10% from the measured ones, and within 25% four times in five, though small ones can be far off."}, "notes": ["The gradients are for atoms at rest. Vzz is the tensor's principal value of largest size. A coupling is the size of eQVzz/h, for the isotope's tabulated quadrupole moment Q (Stone, IAEA, INDC(NDS)-0833, 2021). A site's number counts its element's sites in the structure's order.", "Spin–orbit coupling is left out, which can move the gradients at and beside Sn. In our tests it moved some heavy elements' by next to nothing, and Bi's in Bi₂Se₃ by over half.", "The remaining notes are on the crystal's structure and ground state.", "The gap in r²SCAN is typically 20 to 30% too narrow, by our tests."], "caution": "Some of these results are doubtful; see the notes after them.", "values": {"sites": {"Na1": {"Vzz_1e21_V_per_m2": -0.25, "asymmetry": 0.9, "Vzz_axis": "at 65° to its shortest bond (to S)", "isotope": "23Na", "quadrupole_coupling_size_MHz": 0.64, "highest_NQR_line_MHz": 0.361}, "Na2": {"Vzz_1e21_V_per_m2": 0.31, "asymmetry": 0.17, "Vzz_axis": "at 54° to its shortest bond (to S)", "isotope": "23Na", "quadrupole_coupling_size_MHz": 0.782, "highest_NQR_line_MHz": 0.393}, "Sr": {"Vzz_1e21_V_per_m2": 2.94, "asymmetry": 0.57, "isotope": "87Sr", "quadrupole_coupling_size_MHz": 21.7, "highest_NQR_line_MHz": 3.52}, "Sn": {"Vzz_1e21_V_per_m2": 4.58, "asymmetry": 0.98}, "S1": {"Vzz_1e21_V_per_m2": 13.9, "asymmetry": 0.26, "isotope": "33S", "quadrupole_coupling_size_MHz": 23.3, "highest_NQR_line_MHz": 11.8}, "S2": {"Vzz_1e21_V_per_m2": 14.8, "asymmetry": 0.07, "isotope": "33S", "quadrupole_coupling_size_MHz": 24.9, "highest_NQR_line_MHz": 12.5}, "S3": {"Vzz_1e21_V_per_m2": 12.8, "asymmetry": 0.07, "isotope": "33S", "quadrupole_coupling_size_MHz": 21.5, "highest_NQR_line_MHz": 10.7}, "S4": {"Vzz_1e21_V_per_m2": 12.2, "asymmetry": 0.1, "isotope": "33S", "quadrupole_coupling_size_MHz": 20.5, "highest_NQR_line_MHz": 10.3}}}, "structure": {"cell": {"a": 23.924, "c": 7.146}, "sites": [["Na", "18b", 0.0041, 0.4636, 0], ["Na", "18b", 0.0682, 0.359, 0.8117], ["Sr", "18b", 0.1444, 0.011, 0.2661], ["Sn", "18b", 0.003, 0.191, 0.7658], ["S", "18b", 0.0039, 0.2589, 0.5167], ["S", "18b", 0.0088, 0.0999, 0.6562], ["S", "18b", 0.0786, 0.2557, 0.0003], ["S", "18b", 0.1882, 0.4269, 0.6158]], "relaxed_in": "r²SCAN", "starting_structure": "a measured one from the Crystallography Open Database"}, "ground_state": {"method": "r²SCAN", "program": "dft", "energy_above_hull_meV_per_atom": 19, "magnetic_order": "none"}, "notes_on_the_results": {"notes": ["Where the asymmetry is near 1, Vzz's sign and axis say little."]}, "run_times": {"this_property": ["r²SCAN single point with electric field gradients (48 atoms, 54 k-points): 45 s on 16 vCPUs (AMD EPYC)."]}}